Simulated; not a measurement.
{"formula": "MgCo6As3P", "space_group": "Amm2", "property": "electric field gradients and quadrupole couplings", "method": {"name": "r²SCAN", "program": "dft", "known_error": "In our tests on 74 crystals, none a known magnet or with a U, 83 quadrupole couplings lay typically 10% from the measured ones, but small ones can be far off, and in four salts with nearly degenerate d orbitals Fe's Mössbauer splittings were mostly 1.6 to 3 times too large."}, "notes": ["The gradients are for atoms at rest. Vzz is the tensor's principal value of largest size. A coupling is the size of eQVzz/h, for the isotope's tabulated quadrupole moment Q (Stone, IAEA, INDC(NDS)-0833, 2021). A site's number counts its element's sites in the structure's order.", "The gradients are those of the magnetic state, whose order, uneven filling of the orbitals or slight distortion can give a site a gradient or an asymmetry that the structure's symmetry forbids. Where it makes a site's atoms differ, the largest is given. An NQR line leaves out the hyperfine field of that order, which would split it.", "The remaining notes are on the crystal's structure and ground state.", "r²SCAN puts the magnetic metals Cr, Fe and Co too low in energy beside many of their compounds, so one that has been made can seem unstable, most of all where that element is among its competing phases.", "r²SCAN can give a metal moments that are too large, or that the real one lacks, and can choose the wrong order."], "caution": "Some of these results are doubtful; see the notes after them.", "structure": {"cell": {"a": 3.465, "b": 6.725, "c": 11.756}, "sites": [["Mg", "2a", 0, 0, 0], ["Co", "2a", 0, 0, 0.4527], ["Co", "2b", 0.5, 0, 0.7841], ["Co", "4d", 0, 0.1871, 0.2507], ["Co", "4e", 0.5, 0.2108, 0.5916], ["As", "2a", 0, 0, 0.6528], ["As", "4e", 0.5, 0.2282, 0.398], ["P", "2b", 0.5, 0, 0.1745]], "relaxed_in": "r²SCAN", "starting_structure": "a calculated one from the Open Quantum Materials Database"}, "values": {"sites": {"Mg": {"Vzz_1e21_V_per_m2": 0.6, "asymmetry": 0.05, "isotope": "25Mg", "quadrupole_coupling_size_MHz": 2.89, "highest_NQR_line_MHz": 0.867}, "Co1": {"Vzz_1e21_V_per_m2": -0.51, "asymmetry": 0.14, "isotope": "59Co", "quadrupole_coupling_size_MHz": 5.16, "highest_NQR_line_MHz": 1.1}, "Co2": {"Vzz_1e21_V_per_m2": 1.53, "asymmetry": 0.71, "isotope": "59Co", "quadrupole_coupling_size_MHz": 15.5, "highest_NQR_line_MHz": 3.14}, "Co3": {"Vzz_1e21_V_per_m2": -1.63, "asymmetry": 0.73, "isotope": "59Co", "quadrupole_coupling_size_MHz": 16.6, "highest_NQR_line_MHz": 3.34}, "Co4": {"Vzz_1e21_V_per_m2": -1.19, "asymmetry": 0.57, "isotope": "59Co", "quadrupole_coupling_size_MHz": 12.0, "highest_NQR_line_MHz": 2.49}, "As1": {"Vzz_1e21_V_per_m2": 2.86, "asymmetry": 0.94, "Vzz_axis": "along b", "isotope": "75As", "quadrupole_coupling_size_MHz": 21.5, "highest_NQR_line_MHz": 12.2}, "As2": {"Vzz_1e21_V_per_m2": -7.08, "asymmetry": 0.58, "Vzz_axis": "at 20° to its shortest bond (to Co)", "isotope": "75As", "quadrupole_coupling_size_MHz": 53.2, "highest_NQR_line_MHz": 28.1}, "P": {"Vzz_1e21_V_per_m2": -3.49, "asymmetry": 0.67}}}, "ground_state": {"method": "r²SCAN", "program": "dft", "energy_above_hull_meV_per_atom": 78, "magnetic_order": "antiferromagnetic", "kind_of_order_is_decided_in_this_method": false}, "notes_on_the_results": {"notes": ["By Löwdin's projections, As1's p orbital along the axis of Vzz holds 1.28 electrons, and the two across it 1.30 each on average; As2's p orbital along the axis of Vzz holds 1.33 electrons, and the two across it 1.30 each on average. These counts move charge from anions to cations, so they compare only between sites with like neighbours, and to about 0.03 electron. In our tests an imbalance of under 0.2 electron followed the gradient poorly.", "At Mg, Co1, Co2, Co3, Co4 and P, a coarser mesh of k-points may change the gradient by up to a quarter, or by 0.04 × 10²¹ V/m² where it is small.", "Where the asymmetry is near 1, Vzz's sign and axis say little.", "The remaining notes are on the crystal's structure and ground state.", "The magnetic order is undecided, since the lowest states are too close to rank with confidence."]}, "run_times": {"this_property": ["r²SCAN single point with electric field gradients, 2 runs (22 atoms, spin-polarised): 4.4 min (300 k-points) and 6.7 min (672 k-points) on 16 vCPUs (AMD EPYC).", "r²SCAN single point (22 atoms, 300 k-points, spin-polarised): 5.9 min on 16 vCPUs (Intel Xeon).", "Together these used 4.5 vCPU-hours."]}}